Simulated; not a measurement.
{"step": "Co(CO)4* → Co(CO)3* + CO*", "covered_by": "Al*, 13 in the cell, or 14.3 a nm²", "face": "CoAl(110)", "about": "Part of a network of reactions for the thermal atomic layer deposition of CoAl on itself. The slab was cut from the crystal at rev-vdW-DF2's lattice (a = 2.839 Å), and is 6.2 Å thick, with its lowest 50% of atoms held and Al and Co outermost. It's the face that NiAl and RhAl have lowest in rev-vdW-DF2, and its surface energy is 5% above that of CoAl's own lowest, (210), at the middle of the film's range of chemical potentials. In rev-vdW-DF2's tests of this slab with Cl, CO and an adatom, a finer k-mesh than the energies' moved an energy of adsorption by up to 0.02 eV (0.8%), a wider cell (where the site was the same) by 0.006 eV (0.3%), and more held layers by 0.04 eV (1.9%), where the percentages are of those energies' mean size. The clean slab has no moment in rev-vdW-DF2, but r²SCAN+rVV10 has a magnetic state that is 41 meV an atom lower, which isn't used.", "method": "Plane-wave PAW DFT in our DFT code. rev-vdW-DF2 made the structures and vibrations, from starts that learned potentials proposed, and r²SCAN+rVV10, optB88-vdW and RPBE are single points on those structures. optB88-vdW is close kin to rev-vdW-DF2, so their agreement shows little. RPBE has no dispersion, so it binds large fragments too weakly, to the slab and to each other. A star marks what is adsorbed. Energies are electronic, with no zero-point energy unless they say so. PET-MAD ran with D3 dispersion. The slab is Al32Co32, with its lowest 32 atoms held, in a cell of 0.91 nm² by 25 Å, with a dipole correction. Its k-mesh is 2×2 shifted for structures and 3×3 shifted for energies, which are extrapolated from a Gaussian smearing of 0.2 eV. Each energy had a search for lower electronic states. rev-vdW-DF2's also tested for a magnet, and the other methods have spin only where it found one. In a bond or a structure the slab's atoms are marked (s) and the layer's (l), and z is from the slab's highest atom under the layer alone. Atoms count as bonded within 1.22 times the sum of their covalent radii plus 0.1 Å, and hollows of different stacking aren't told apart. Wavenumbers are with the slab held still, so by the reduced mass the stretch of a bond to one of its atoms is too low, by up to about half where that atom is much the lighter. The layer is held still too, so the stretch of a heavy atom's bond to one of its light atoms can be several times too low. The layer serves as the surface. Its atoms stay near their places in the lowest arrangement found in which all touch the slab, and none of the slab's moves by over about 1.8 Å. Each energy is taken against that layer alone. Whatever the equation names is added to the whole layer. Whether such a layer would form, or last at a process's temperature, isn't tested here. Each reactant and product is at its lowest found, in a cell of its own with the whole layer.", "the_layer_alone_in_rev-vdW-DF2": {"copies_by_their_bonds": {"Al to 2 Al and 2 Co": 8, "Al to 2 Al": 3, "no bond to the slab": 2}, "contacts_of_bonding_length_between_copies": {"Al–Al": 30}}, "search": "The learned potential PET-MAD began 18 scans and 40 guesses with the bonds half made, and refined the lowest. DFT tried 2 of its lowest paths, and a lower one may exist. Moves between sites are taken to be faster than the step.", "known_errors": ["Against 15 barriers of small molecules on Ru, Rh, Ir and NiAl, derived from measurements (three are those of functionals that match molecular beams, one of them RPBE), the mean absolute error was 0.41 eV (46% of the mean size) in rev-vdW-DF2, 0.50 (55%) in r²SCAN+rVV10, 0.35 (39%) in optB88-vdW and 0.16 (18%) in RPBE. On average rev-vdW-DF2 put the 7 from the gas 0.56 eV (77%) too low, the 5 splittings on the surface 0.29 eV (31%) too low and the 3 recombinations 0.28 eV (22%) too high. In rev-vdW-DF2, 29 differences between them of over 0.2 eV (0.87 on average) were 58% off, and 86% had the right sign. So rev-vdW-DF2 missed our pass mark (0.2 eV and 25%, with differences under 50% off and 85% right in sign). RPBE met it. Trends between faces are barely tested. No measured case had a halogen, a precursor or a large ligand, or was on Mo or a silicide.", "In all 26 whole reactions that were checked against tabulated enthalpies (of metal halides, carbonyls and RuO₄), all four methods put the way from the gaseous precursor to the film too far uphill, by a mean 1.6 to 1.9 eV a molecule (47% to 57% of the mean size). Their spread doesn't show this error, and how it's shared among the steps is unknown.", "That check is of clean faces. Among spectators only two values were checked, water's binding among O on Ru and CO's barrier to burning among O on Rh (with 0.44 of a layer, against the measured 0.5), and the mean absolute error was 0.18 eV (20% of the mean size) in rev-vdW-DF2, 0.33 (37%) in r²SCAN+rVV10, 0.18 (21%) in optB88-vdW and 0.27 (30%) in RPBE. These are too few for a pass.", "A lower arrangement may exist. A fragment that is no step's reactant has seldom had such a start.", "Of 161 random states and tops on covered faces, a search twice as long from another seed found one lower by over 0.1 eV for 29 (18%), by 1.12 eV at most, and only a higher one for 25. It found one for 1 of the 2 that had none.", "In 14 random cases with no spin in the narrower cells, VASP's r²SCAN+rVV10 gave the saddles' heights over their two ends within 0.008 eV of this program's on average (1.0% of their mean size), and 0.04 eV at worst."], "outcome": "In DFT a rough band between a minimum of the reactants and one of the products showed no saddle above both, so the top is the highest minimum on it.", "top_above_the_reactants_eV": {"covered": {"rev-vdW-DF2": 0.37, "r²SCAN+rVV10": 0.54, "optB88-vdW": 0.29, "RPBE": 1.38, "range": "1.09 eV, 169% of their mean size (0.25 eV without RPBE)"}}, "top_above_the_free_molecule_eV": {"covered": {"rev-vdW-DF2": -2.13, "r²SCAN+rVV10": -1.91, "optB88-vdW": -2.28, "RPBE": -0.46, "range": "1.82 eV, 107% of their mean size (0.37 eV without RPBE)", "signs": "agree"}}, "rates": {"about": "By transition-state theory, at kT/h over the highest in free energy of the top and the two sides, with no tunnelling, diffusion or count of equivalent paths. Where two fragments meet, a constant is per site, and is to be multiplied by both coverages. The adsorbate's atoms vibrate harmonically on a rigid slab, with imaginary modes and those under 50 cm⁻¹ raised to that, which understates the entropy of what is loosely bound. They leave out the layer's own vibrations and the entropy of its arrangements. The products apart have no energy here, so no rise to them is counted.", "°C": [200, 300, 400], "forward": {"rev-vdW-DF2_zero_point_change_to_the_top_eV": -0.11, "rev-vdW-DF2_prefactor_over_the_top_at_300_°C_per_s": "1.9e+11", "log10_rate_constant_per_s": {"rev-vdW-DF2": [8.4, 9.0, 9.4], "r²SCAN+rVV10": [6.6, 7.5, 8.1], "optB88-vdW": [9.3, 9.7, 10.0], "RPBE": [-2.3, 0.1, 1.8], "range": [11.6, 9.6, 8.2], "range_without_RPBE": [2.7, 2.2, 1.9]}}, "from_the_gas": {"about": "Of an ideal gas that is trapped at every collision, and then either leaves or takes this step, on 15 sites a nm².", "collisions_per_site_and_s_at_10_Pa": [6200.0, 5600.0, 5200.0], "log10_chance_per_collision": {"rev-vdW-DF2": [0.0, 0.0, 0.0], "r²SCAN+rVV10": [0.0, 0.0, 0.0], "optB88-vdW": [0.0, 0.0, 0.0], "RPBE": [-1.8, -2.6, -3.0], "range": [1.8, 2.6, 3.0], "range_without_RPBE": [0.0, 0.0, 0.0]}}}, "in_rev-vdW-DF2": {"apart": {"Co(CO)4*": "Co to 1 Al"}, "along_the_path": {"before": {"eV_against_the_top_on_the_structures_mesh": -0.13, "parting_Co1–C8_Å": 2.35, "bonded": "Co to 3 Al; C to 3 Al; O to 1 Al (×2); C to 4 Al"}, "top": {"eV_against_the_top_on_the_structures_mesh": 0.0, "parting_Co1–C8_Å": 3.28, "bonded": "Co to 4 Al; C to 3 Al; O to 1 Al (×2); C to 4 Al"}, "after": {"eV_against_the_top_on_the_structures_mesh": 0.0, "parting_Co1–C8_Å": 3.28, "bonded": "Co to 4 Al; C to 3 Al; O to 1 Al (×2); C to 4 Al"}}, "at_the_top": {"bonds_to_the_slab_Å": {"Co1–Al(l)": [2.4, 2.46, 2.85, 2.96], "C6–Al(l)": [2.08, 2.11, 2.26], "O7–Al(l)": [1.79], "C8–Al(l)": [2.04, 2.05, 2.14, 2.14], "O9–Al(l)": [1.82]}, "own_bonds_Å": {"Co1–C2": 1.77, "C2–O3": 1.15, "Co1–C4": 1.74, "C4–O5": 1.16, "Co1–C6": 2.02, "C6–O7": 1.38, "C8–O9": 1.36}, "bader_charge_e": "not given, as its basins were doubtful", "work_function_eV": {"the_layer_alone": 4.09, "with_it": 5.13}, "wavenumbers_cm-1": "38 50 80 83 90 124 164 172 185 281 290 340 352 359 388 396 418 474 484 488 515 544 562 938 1013 1935 2006", "structure_Å": "Co1 0.00 0.00 3.76; C2 0.96 -0.81 5.01; O3 1.54 -1.34 5.85; C4 -1.05 0.97 4.75; O5 -1.72 1.55 5.50; C6 -0.90 -1.77 3.36; O7 -1.39 -2.42 4.48; C8 3.21 0.61 3.47; O9 3.92 0.17 4.55; Al(l) 1.55 1.81 3.50; Al(l) -0.70 1.54 1.98; Al(l) -2.28 -0.85 2.06; Al(l) 2.16 -0.54 1.99; Al(l) -2.37 -3.48 3.44; Al(l) 0.38 -2.72 2.03; Al(l) 3.86 1.70 1.87; Al(l) 5.00 -0.54 3.28"}}, "notes": ["On the clean face's lowest proposed path DFT found no saddle, as it only falls towards the products, so there is no top to compare."], "doubts": ["Some of these results are doubtful; see the notes after them."], "notes_on_the_results": {"doubts": ["In rev-vdW-DF2 1 of 3 starts of Co(CO)4* on the clean face didn't stay as they were. The lowest of those became Co(CO)3* + CO*, 0.01 eV below the given state, which may be short-lived.", "On PET-MAD 27 of 112 starts of Co(CO)4* on the clean face broke up, so it may split as it lands. Its state is only the lowest that stayed whole.", "The top moves an atom of the slab or the layer by 0.89 Å, so it doesn't simply lie on the face as that was cut.", "Another path has a saddle in rev-vdW-DF2, at +0.29 eV from this top."]}, "run_times": ["a search for a fragment's layers with the learned potential PET-MAD (84 atoms): 1,540 s on 16 vCPUs (AMD EPYC).", "anneals by molecular dynamics, and relaxations with a learned potential, and not DFT (77 atoms): 107 s on one shared H100.", "relaxations with a learned potential, and not DFT (77 atoms): 1 s on one shared H100.", "rev-vdW-DF2 relaxation of a slab in our DFT code, 5 runs (77 atoms): 40 to 58 s each on 16 vCPUs (AMD EPYC).", "rev-vdW-DF2 single point on a slab in our DFT code, with a search for lower electronic states, 4 runs (77 to 86 atoms): 25 to 523 s each on 16 vCPUs (AMD EPYC).", "a search for a fragment's poses with the learned potential PET-MAD (86 atoms): 1,540 s on 16 vCPUs (Intel Xeon).", "a search for a step's saddles with the learned potential PET-MAD (86 atoms): 1,337 s on 16 vCPUs (AMD EPYC).", "rev-vdW-DF2 search for a saddle and its ends in our DFT code, with the learned potential PET-MAD choosing the steps (86 atoms): 913 s on 16 vCPUs (AMD EPYC).", "r²SCAN+rVV10 single point on a slab in our DFT code, with a search for lower electronic states, 2 runs (77 to 86 atoms): 97 to 115 s each on 16 vCPUs (AMD EPYC).", "optB88-vdW single point on a slab in our DFT code, with a search for lower electronic states, 2 runs (77 to 86 atoms): 29 s each on 16 vCPUs (AMD EPYC).", "RPBE single point on a slab in our DFT code, with a search for lower electronic states, 2 runs (77 to 86 atoms): 28 to 29 s each on 16 vCPUs (AMD EPYC).", "rev-vdW-DF2 force constants of an adsorbate by finite differences in our DFT code, 2 runs (86 atoms): 282 to 377 s each on 16 vCPUs (AMD EPYC, Intel Xeon)."]}